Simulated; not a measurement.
{"formula": "Tl2TeI2Cl4", "space_group": "I4/m", "property": "effective masses", "method": {"name": "r²SCAN+rVV10 without spin–orbit coupling or phonons, as the bare bands' conductivity masses, averaged over each edge's carriers at 300 K", "program": "The DFT code and BoltzTraP2 26.3.1", "known_error": "In our tests against HSE06 with spin–orbit coupling, r²SCAN's mean masses were 8% off for the electrons of 12 semiconductors and 13% off for the holes of nine, which were mostly too light."}, "notes": ["A carrier's mass is the harmonic mean over directions.", "The distance to the next band is the least at one k-point, among the states within 0.1 eV of the edge.", "Spin–orbit coupling on its heavy atoms can change the masses markedly.", "Coordinates of k are in the reciprocal axes of the conventional cell.", "The remaining notes are on the crystal's structure and ground state.", "Without spin–orbit coupling, the gap in r²SCAN+rVV10 of a halide of Tl or Pb is typically about 10% too narrow."], "values": {"electron_mass_mₑ": 0.82, "electron_masses_by_direction_mₑ": {"in the ab plane": 1.6, "along c": 0.41}, "electron_density_of_states_mass_mₑ": 2.6, "effective_density_of_conduction_states_at_300_K_per_cm3": 1e+20, "conduction_bottom_at": "zone-boundary point k = (0.5, 0, 0.5)", "distance_to_the_next_conduction_band_eV": 0.9, "hole_mass_mₑ": 1.3, "hole_masses_by_direction_mₑ": {"in the ab plane": 1.3, "along c": 1.3}, "hole_density_of_states_mass_mₑ": 1.3, "effective_density_of_valence_states_at_300_K_per_cm3": 3.6e+19, "valence_top_at": "zone-boundary point k = (0, 0, 1)", "distance_to_the_next_valence_band_eV": 1.06}, "structure": {"cell": {"a": 7.208, "c": 11.088}, "sites": [["Tl", "4d", 0, 0.5, 0.25], ["Te", "2a", 0, 0, 0], ["I", "4e", 0, 0, 0.2657], ["Cl", "8h", 0.1764, 0.3064, 0]], "relaxed_in": "r²SCAN+rVV10", "starting_structure": "a calculated one, made by putting other elements into a structure from the Materials Project or the Crystallography Open Database and relaxing it with the learned potential PET-OMat"}, "ground_state": {"method": "r²SCAN+rVV10", "program": "dft", "energy_above_hull_meV_per_atom": 8, "magnetic_order": "none"}, "run_times": {"this_property": ["r²SCAN+rVV10 single point with band energies (9 atoms, 32 k-points, bands at 34 k-points): 12 s on 4 vCPUs (AMD EPYC).", "r²SCAN+rVV10 single point with band energies, 5 runs (9 atoms, 32 k-points): from 9 s (bands at 259 k-points) to 20 s (bands at 237 k-points) on 16 vCPUs, summing to 67 s.", "BoltzTraP2, band interpolation and Boltzmann transport (9 atoms, 4 bands, 587 irreducible k-points): 16 s on 4 vCPUs (Intel Xeon).", "Together these used 20 vCPU-minutes."]}}